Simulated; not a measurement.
{"formula": "Na3Sc2SbS6", "space_group": "C2/m", "property": "orbital make-up of the electronic states", "method": {"name": "r²SCAN, with Löwdin's projections of the states", "program": "our DFT code", "known_error": "In our tests on 61 crystals, our DFT code and VASP agreed within 0.05 eV on a centre and 1 point on a share nine times in ten, but another choice of orbitals often changes a share by 10 to 60% of itself, and typically moves a centre by 0.1 eV, or by 0.3 for an early metal's d and 0.7 for a metal's p."}, "notes": ["Our DFT code projects the states on free atoms' orbitals, made orthogonal by Löwdin's method, and our own script averages over energy, so counts and shares are approximate.", "A shell's centre is the mean energy of the middle 80% of its filled states, over all its element's atoms, and its marks are the means around their 10% and 90% points. Its count includes its share of the bonds, so a formally empty shell has one too.", "Energies are from the valence-band top, and states are counted down to −17 eV. A shell may have gaps between its marks, so its centre is a mean and needn't be a level. Weight in a distant band can pull a mark far out, and the centre too.", "The shares of the highest filled and the lowest empty state are means over any states that are degenerate with them. Those within 0.3 eV can differ, since a flatter band nearby can outweigh that state.", "The rest of the states lies in shells that aren't named, such as most elements' outer s, or in no orbital, as between the atoms. Most metals' empty p shells aren't projected on, so their neighbours' counts and shares take in part of that weight.", "The d shell of Sc is wide enough to take in part of the neighbours' states, so its weight in the filled states can be too high.", "These states are calculated without spin–orbit coupling, which would split Sb 5p.", "The remaining notes are on the crystal's structure and ground state.", "The gap in r²SCAN is typically 20 to 30% too narrow, by our tests."], "values": {"filled_shells": {"Sc 3d": {"electrons_per_atom": 1.6, "centre_eV": null, "lower_mark_eV": null, "upper_mark_eV": -1.2}, "Sb 5s": {"electrons_per_atom": 1.9, "centre_eV": -7.71, "lower_mark_eV": -13.3, "upper_mark_eV": -0.3}, "Sb 5p": {"electrons_per_atom": 2.2, "centre_eV": null, "lower_mark_eV": null, "upper_mark_eV": -2.8}, "S 3p": {"electrons_per_atom": 4.9, "centre_eV": -2.54, "lower_mark_eV": -4.3, "upper_mark_eV": -1.2}}, "shares_within_0.3_eV_of_the_valence_band_top_percent": {"S 3p": 66, "Sb 5s": 20, "Sc 3d": 11, "the rest": 3}, "shares_within_0.3_eV_of_the_conduction_band_bottom_percent": {"Sc 3d": 81, "S 3p": 7, "Sb 5p": 1, "the rest": 10}, "shares_of_the_highest_filled_state_percent": {"S 3p": 66, "Sb 5s": 20, "Sc 3d": 11, "the rest": 3}, "shares_of_the_lowest_empty_state_percent": {"Sc 3d": 76, "S 3p": 8, "Sb 5s": 1, "the rest": 15}}, "structure": {"cell": {"a": 6.656, "b": 11.535, "c": 6.934, "beta": 108.74}, "sites": [["Na", "2a", 0, 0, 0], ["Na", "4g", 0, 0.3371, 0], ["Sc", "4h", 0, 0.1672, 0.5], ["Sb", "2d", 0, 0.5, 0.5], ["S", "4i", 0.2272, 0, 0.7201], ["S", "8j", 0.2467, 0.3269, 0.7202]], "relaxed_in": "r²SCAN", "starting_structure": "a calculated one from the Alexandria database"}, "ground_state": {"method": "r²SCAN", "program": "our DFT code", "energy_above_hull_meV_per_atom": 21, "magnetic_order": "none"}, "notes_on_the_results": {"notes": ["Part of Sc 3d lies far down, among the s bands, which pull its lower mark down to −9.6 eV, and can pull its centre too, which comes out at −3.04 eV, so neither is given as a value.", "Part of Sb 5p lies far down, among the s bands, which pull its lower mark down to −12.5 eV, and can pull its centre too, which comes out at −5.18 eV, so neither is given as a value."]}, "run_times": {"this_property": ["Our DFT code, r²SCAN single point with density of states (12 atoms, 100 k-points, 900-point k-mesh for the density of states): 27 s on 16 vCPUs (Intel Xeon)."]}}